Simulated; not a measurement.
{"formula": "CrFe2Ni", "space_group": "I4/mmm", "property": "orbital make-up of the electronic states", "method": {"name": "r²SCAN, with Löwdin's projections of the states", "program": "our DFT code", "known_error": "In our tests on 61 crystals, our DFT code and VASP agreed within 0.05 eV on a centre and 1 point on a share nine times in ten, but another choice of orbitals often changes a share by 10 to 60% of itself, and typically moves a centre by 0.1 eV, or by 0.3 for an early metal's d and 0.7 for a metal's p."}, "notes": ["Our DFT code projects the states on free atoms' orbitals, made orthogonal by Löwdin's method, and our own script averages over energy, so counts and shares are approximate.", "A shell's centre is the mean energy of the middle 80% of its filled states, over all its element's atoms, and its marks are the means around their 10% and 90% points. Its count includes its share of the bonds, so a formally empty shell has one too.", "Energies are from the Fermi level, and states are counted down to −12 eV, or −17 for Cr 3d. A shell may have gaps between its marks, so its centre is a mean and needn't be a level. Weight in a distant band can pull a mark far out, and the centre too.", "Densities of states are of both spins, and are converged to about 5%, except beside narrow peaks and in dips. Those at the Fermi level are averaged over about 0.1 eV, so beside a steep edge they take in its tail.", "The rest of the states lies in shells that aren't named, such as most elements' outer s, or in no orbital, as between the atoms. Most metals' empty p shells aren't projected on, so their neighbours' counts and shares take in part of that weight.", "The remaining notes are on the crystal's structure and ground state.", "r²SCAN puts the magnetic metals Cr, Fe and Co too low in energy beside many of their compounds, so one that has been made can seem unstable, most of all where that element is among its competing phases.", "r²SCAN can give a metal moments that are too large, or that the real one lacks, and can choose the wrong order."], "structure": {"cell": {"a": 3.565, "c": 7.388}, "sites": [["Cr", "2a", 0, 0, 0], ["Fe", "4d", 0, 0.5, 0.25], ["Ni", "2b", 0, 0, 0.5]], "relaxed_in": "r²SCAN", "starting_structure": "a calculated one from the Alexandria database"}, "values": {"filled_shells": {"Cr 3d": {"electrons_per_atom": 5.1, "centre_eV": -2.6, "lower_mark_eV": -4.6, "upper_mark_eV": -0.7}, "Fe 3d": {"electrons_per_atom": 6.7, "centre_eV": -2.97, "lower_mark_eV": -4.7, "upper_mark_eV": -0.9}, "Ni 3d": {"electrons_per_atom": 8.8, "centre_eV": -2.23, "lower_mark_eV": -4.0, "upper_mark_eV": -1.0}}, "states_at_the_fermi_level_per_eV_per_atom": 0.54, "mean_states_per_eV_per_atom_in_ranges_from_the_fermi_level": {"−1.5 to 0 eV": 1.21, "−0.3 to 0 eV": 0.63, "0 to 0.3 eV": 0.51, "0 to 1.5 eV": 0.91}, "shares_at_the_fermi_level_percent": {"Fe 3d": 45, "Cr 3d": 24, "Ni 3d": 14, "the rest": 17}, "states_at_the_fermi_level_per_eV_per_atom_of_its_element": {"Cr 3d": 0.52, "Fe 3d": 0.49, "Ni 3d": 0.3}}, "ground_state": {"method": "r²SCAN", "program": "our DFT code", "energy_above_hull_meV_per_atom": 90, "magnetic_order": "ferrimagnetic"}, "notes_on_the_results": {"notes": ["Within 1.5 eV of the Fermi level the density of states, per eV and atom and averaged over about 0.1 eV, is highest (1.91) at −1.30 eV. Within 1.5 eV of the Fermi level it is lowest (0.46) at +0.45 eV."]}, "run_times": {"this_property": ["Our DFT code, r²SCAN single point with density of states (4 atoms, 11×11×11 k-mesh, 20×20×20 k-mesh for the density of states, spin-polarised): 22 s on 16 vCPUs (AMD EPYC)."]}}